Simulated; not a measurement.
{"formula": "CeCu5Au", "space_group": "Pnma", "property": "magnetic ordering temperature, exchange couplings and magnons", "method": {"name": "r²SCAN linear response, with a classical Monte Carlo", "program": "The DFT code and UppASD 6.0.2"}, "notes": ["The spins are turned slightly, with all the electrons free to relax, and the energy is mapped on E = −Σ J e·e over pairs of unit vectors, so a positive J favours parallel spins.", "The response is on a k-mesh of 36 points, with 572 empty bands and a smearing of 0.1 eV.", "The Curie–Weiss temperature is much rougher than an ordering temperature, and can have the wrong sign where couplings compete.", "The remaining notes are on the crystal's structure and ground state.", "r²SCAN leaves the 4f electron of trivalent Ce at the Fermi level, which can make an insulator a metal. A partly filled 4f shell has several states in r²SCAN, and a calculation can end in one that is up to 0.1 eV per atom above the lowest.", "r²SCAN can give a metal moments that are too large, or that the real one lacks, and can choose the wrong order."], "caution": "Some of these results are doubtful; see the notes after them.", "structure": {"cell": {"a": 8.202, "b": 5.019, "c": 10.337}, "sites": [["Ce", "4c", 0.2393, 0.25, 0.0641], ["Cu", "4c", 0.0881, 0.25, 0.5158], ["Cu", "4c", 0.185, 0.25, 0.7462], ["Cu", "4c", 0.4452, 0.25, 0.6083], ["Cu", "8d", 0.0655, 0.0003, 0.3131], ["Au", "4c", 0.3587, 0.25, 0.3631]], "relaxed_in": "r²SCAN", "starting_structure": "a measured one from the Crystallography Open Database"}, "values": {"neel_temperature_K": null}, "measured": ["The measured magnetic order is antiferromagnetic, at low temperature (quoted by Wilhelm et al., arXiv:cond-mat/9908442, 1999).", "The measured Néel temperature is 2.35 K, by electrical resistivity, on a single crystal (Wilhelm et al., arXiv:cond-mat/9908442, 1999).", "A real order can be non-collinear, or repeat over a longer distance than any of the few arrangements that are calculated."], "ground_state": {"method": "r²SCAN", "program": "dft", "energy_above_hull_meV_per_atom": 0, "magnetic_order": "antiferromagnetic"}, "notes_on_the_results": {"notes": ["Because of the f moments of Ce, none of the figures below is given as a value.", "In this calculation it is a metal. Its spins are Ce 0.96 μB, with what they induce around them. Its k-mesh is coarser than usual, since the response on the usual one is too large for what a run is given here, so the couplings are less well converged. Spin–orbit coupling is left out, and the functional describes the f moments of Ce badly, so what follows may be far from the truth.", "The chief couplings in meV, each with the first atom's number of such neighbours and how their spins lie: Ce–Ce −0.98 to −0.43 (2 at 4.84 Å, half opposed), +0.42 (2 at 5.02 Å, opposed), −0.80 (1 at 5.13 Å, half opposed), −0.40 (1 at 5.13 Å, half opposed), −0.17 (2 at 5.62 Å, half opposed), −0.08 (1 at 7.54 Å, opposed), −0.04 (1 at 7.54 Å, parallel), +0.01 (2 at 7.54 Å, half opposed), −0.16 (2 at 7.68 Å, half opposed). They are chosen by strength, number and nearness, and the strongest left out is Ce–Ce +0.16 (2 at 10.04 Å, parallel).", "All of one atom's couplings add up to: Ce −0.55 meV. In such a sum each counts as positive where it favours this order. The model fades them out between 7 and 14 Å, and each sum is of the faded ones, though the chief couplings are given whole. Couplings that aren't listed change these sums markedly. Pairs that the crystal's symmetry relates have different couplings in this order, which no Heisenberg model on a rigid lattice would give. The couplings are therefore averaged, and then add up to: Ce −0.83 meV. In the model, parallel spins lie 0.94 meV per spin above this order, with the structure held.", "Cooled in UppASD, the model ends in another collinear order, 2.4 meV per spin below this order. In that state the Ce–Ce pairs at 4.84 Å that are parallel in this order have a mean cosine of −1.00, and the Ce–Ce pairs at 5.02 Å that are opposed in this order have a mean cosine of +1.00. That is for the averaged couplings. With those that were calculated, a small turn lowers this order's energy markedly, so a canted state or another order may lie lower.", "In a classical Monte Carlo (UppASD) the cooled state orders at 11 K, against 16 K in mean field. That state isn't the collinear order that was calculated. Couplings from small turns may not hold so far from the calculated order, so they suggest only that turning some spins would lower it. Moments this small change their size as they turn, which the model leaves out, so the temperatures may be wrong by a factor of two or more. The Curie–Weiss temperature is −10 K."]}, "run_times": {"this_property": ["r²SCAN single point (56 atoms, 3×3×3 k-mesh, spin-polarised, light settings): 3.5 min on 16 vCPUs (Intel Xeon).", "r²SCAN single point with exchange couplings, with its SCF unconverged, 2 runs (56 atoms, 5×5×5 k-mesh, spin-polarised): 38 min to 1.7 h each on 32 vCPUs (Intel Xeon).", "r²SCAN single point with exchange couplings, out of memory (56 atoms, 5×5×5 k-mesh, spin-polarised): 12 s on 32 vCPUs (Intel Xeon).", "r²SCAN single point with exchange couplings, out of memory (56 atoms, 64 k-points, spin-polarised): 57 s on 16 vCPUs (Intel Xeon).", "r²SCAN single point with exchange couplings (56 atoms, 36 k-points, spin-polarised): 8.2 h on 32 vCPUs (Intel Xeon).", "UppASD, classical Heisenberg Monte Carlo temperature scan with the model's ground state (8 spins and 432 couplings per cell, supercells of some thousands of spins): 32 s on 16 vCPUs (AMD EPYC).", "Together these used 336 vCPU-hours."]}}